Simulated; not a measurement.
{"formula": "Cd5PoS4", "space_group": "I-4m2", "property": "a calculation that gave no result", "of": {"calculation": "an absorption spectrum with spin–orbit coupling", "settings": {"gap": "HSE06", "wavelength": 589, "thickness": 500}}, "method": {"name": "an absorption spectrum with spin–orbit coupling, for the crystal as relaxed in r²SCAN+rVV10", "program": "dft"}, "notes": ["The remaining notes are on the crystal's structure and ground state.", "Nearly all the compounds of Po from which the hull is built are copies of like elements' compounds, so a missing competing phase is likelier than usual.", "The ground state's two gaps alone don't show whether spin–orbit coupling has inverted the bands.", "Without spin–orbit coupling, the gap in r²SCAN+rVV10 of a compound of Pb, Bi or Po can be far wider than the real one, as it is in PbTe and Bi₂Te₃.", "With spin–orbit coupling a gap in r²SCAN+rVV10 is usually too narrow, unless the bands are inverted, so it needn't be nearer the real one than the gap without."], "structure": {"cell": {"a": 4.279, "c": 29.746}, "sites": [["Cd", "2a", 0, 0, 0], ["Cd", "4e", 0, 0, 0.1867], ["Cd", "4e", 0, 0, 0.4072], ["Po", "2c", 0, 0.5, 0.25], ["S", "4f", 0, 0.5, 0.0464], ["S", "4f", 0, 0.5, 0.6395]], "relaxed_in": "r²SCAN+rVV10", "starting_structure": "a guess, made by putting other elements into another crystal's structure, with its cell estimated from like compounds, by learned potentials and a fit to DFT's volumes"}, "ground_state": {"method": "r²SCAN+rVV10", "program": "dft", "energy_above_hull_meV_per_atom": 35, "magnetic_order": "none"}, "notes_on_the_results": {"notes": ["With spin–orbit coupling r²SCAN's bands have no gap, against 0.21 eV without it, and a metal's spectrum with the coupling hasn't been set up here."]}, "run_times": {"this_calculation": ["r²SCAN single point, 2 runs (10 atoms): 15 s (49 k-points) and 35 s (144 k-points) on 4 vCPUs (Intel Xeon).", "r²SCAN single point with band energies, 3 runs (10 atoms, 100 k-points): from 34 s (bands at 3 k-points) to 78 s (bands at 62 k-points) on 4 vCPUs (Intel Xeon), summing to 2.6 min.", "r²SCAN+SOC single point with band energies (10 atoms, 81 k-points, with a search for the band edges over many further k-points): 8.7 min on 16 vCPUs (Intel Xeon).", "Together these used 2.5 vCPU-hours."]}}